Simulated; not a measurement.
{"material": "amorphous Ge₄₄Zr₃₁Nb₁₈Si₇ oxide", "family": "optical oxide films and glasses", "design": {"base": "Ge", "second": "Nb", "second_percent": 18, "third": "Si", "third_percent": 7, "fourth": "Zr", "fourth_percent": 31}, "nominal_atomic_percent": {"Ge": 14.24, "Nb": 5.83, "O": 67.64, "Si": 2.27, "Zr": 10.03}, "method": "One cell of this glass, which learned potentials quenched from the melt and DFT then relaxed. One cell's values scatter about the glass's. Springs kept the hot anions from pairing. So fast a quench leaves more disorder than a real glass has, and the composition may really crystallise or unmix. VASP then calculated the cells in r²SCAN+rVV10 at one k-point, without spin. A learned potential proposes how the ions follow a strain or a field, and directions in which it slides are pinned. That can leave one cell's modulus a fifth too high. The moduli are Voigt's averages, an upper bound. Neighbours are counted within 1.32 times the cation's usual distance to its three nearest anions, and their means are over the cations. The mean bond length averages each kind of bond's median. The formation energy is from the elements' crystals and molecules, with no correction. The electrons' responses are plain r²SCAN's. The spectrum is of independent electrons on a finer mesh, with the empty bands raised by HSE06's shift. Tauc's line is fitted where α is 30,000 to 200,000 per cm, and no gap is given where it ends well below the cells' lowest transitions. The index is at 633 nm, from ε∞ in a finite field, with that spectrum's dispersion.", "check_against_measurements": {"summary": "Against measurements on dense films and bulk glasses of oxides and oxynitrides, this method's mean error, and its root-mean-square error in a change, were: density 1% low and 5% (45 cases); Young's modulus 18% low and 21% (29 cases); index 1% high and 3% (34 cases); dielectric constant κ 3% low and 37% (76 cases); Tauc gap 13% low and 23% (31 cases, and 1 with no value). Over amorphous materials of all sorts, they were 1% high and 2% for 50 bond lengths, and 1% high and 13% for 53 coordination numbers. No formation energy or thermal conductivity was compared.", "properties": {"density": {"bar": "met", "least_change_taken_as_resolved": "12%"}, "Young's modulus": {"bar": "missed, with an error in a change of 21% (23% among films), against a bar of 11% and 64% for predicting no change", "least_change_taken_as_resolved": "26%"}, "refractive index": {"bar": "missed, with an error in a change of 4.1% among films, against a bar of 3.5% and 19% for predicting no change", "least_change_taken_as_resolved": "7%"}, "dielectric constant κ": {"bar": "missed, with an error in a change of 37% (45% among films), against a bar of 15% and 90% for predicting no change", "least_change_taken_as_resolved": "57%"}, "Tauc gap": {"bar": "missed, with an error in a change of 23%, against a bar of 9% and 39% for predicting no change", "least_change_taken_as_resolved": "26%"}, "mean bond length": {"bar": "missed, with an error in a change of 2.7% among films, against a bar of 2% and 22% for predicting no change", "least_change_taken_as_resolved": "4%"}, "mean coordination number": {"bar": "missed, with an error in a change of 13% (15% among films), against a bar of 10% and 69% for predicting no change", "least_change_taken_as_resolved": "17%"}}}, "known_limit": "In the comparison with measurements, five of nine films with much La or Zr had a calculated κ of 1.6 to 1.8 times the measured one, though two of LaLuO₃ had a third too little. So a rise in κ that comes from adding either may not be real.", "atoms_in_the_cell": {"Ge": 14, "Nb": 6, "O": 67, "Si": 2, "Zr": 10}, "density_g_per_cm3": 4.377, "youngs_modulus_gpa": 79.671, "mean_coordination": 5.031, "mean_bond_length_angstrom": 1.924, "formation_energy_ev_per_atom": -2.593, "static_dielectric_constant": 11.659, "refractive_index": 1.917, "tauc_gap_ev": 5.025, "bulk_modulus_gpa": 52.856, "shear_modulus_gpa": 31.899, "electronic_dielectric_constant": 3.561, "hse06_gap_between_levels_at_gamma_ev": 4.88, "failures": [], "structure_from_the_learned_potential": {"cubic_cell_side_angstrom": 11.198, "positions_angstrom": {"Ge": [[11.186, 4.884, 5.67], [0.829, 4.072, 0.417], [10.573, 1.122, 6.815], [5.812, 9.631, 0.826], [3.077, 5.042, 6.228], [2.282, 9.639, 5.382], [11.052, 10.927, 9.625], [1.764, 6.8, 1.719], [9.039, 3.738, 7.516], [4.036, 8.852, 2.839], [9.898, 6.349, 3.298], [10.619, 3.434, 3.038], [8.331, 0.032, 11.1], [4.503, 2.414, 7.516]], "Nb": [[1.494, 2.791, 8.723], [5.365, 2.31, 3.053], [8.019, 7.165, 11.145], [4.991, 5.83, 3.172], [4.603, 10.22, 7.783], [2.379, 6.09, 8.969]], "O": [[5.057, 5.787, 1.28], [4.355, 3.893, 2.769], [5.938, 3.359, 7.832], [5.643, 10.028, 2.548], [4.193, 0.881, 3.581], [4.203, 4.949, 9.74], [5.438, 7.714, 3.28], [1.94, 0.019, 4.662], [8.987, 10.525, 1.38], [0.855, 6.892, 8.218], [1.069, 4.451, 9.774], [3.101, 7.142, 2.771], [9.685, 7.908, 11.097], [0.886, 3.919, 2.246], [2.877, 7.56, 9.881], [8.361, 1.74, 10.961], [9.324, 2.014, 7.664], [8.139, 4.07, 6.063], [8.104, 5.502, 0.576], [4.339, 5.56, 5.015], [2.782, 10.071, 2.428], [0.48, 1.4, 9.595], [10.226, 6.228, 5.002], [4.358, 2.052, 1.028], [10.896, 3.408, 4.757], [7.424, 7.881, 5.257], [0.984, 9.527, 9.2], [10.201, 0.749, 5.191], [9.408, 4.744, 2.756], [6.428, 5.886, 7.204], [2.211, 2.887, 0.061], [10.792, 10.806, 7.701], [4.165, 9.986, 9.488], [3.456, 6.35, 7.409], [2.023, 1.306, 2.213], [6.99, 8.31, 1.088], [6.059, 9.13, 7.476], [10.881, 9.97, 3.079], [0.834, 8.77, 5.754], [10.602, 4.564, 7.283], [7.958, 10.474, 4.013], [9.303, 10.599, 9.79], [6.604, 5.272, 3.818], [6.083, 2.604, 4.708], [0.134, 6.925, 2.407], [2.064, 5.475, 0.624], [6.301, 3.834, 10.912], [4.053, 3.451, 6.151], [4.243, 8.855, 0.772], [3.281, 2.135, 8.751], [9.662, 2.095, 2.465], [8.267, 4.359, 8.941], [5.028, 0.783, 7.211], [6.929, 2.492, 2.08], [9.308, 8.068, 7.578], [8.922, 7.673, 2.734], [1.417, 8.264, 0.825], [2.15, 4.287, 7.643], [7.115, 6.967, 9.501], [3.712, 9.001, 4.623], [0.85, 2.074, 7.081], [2.813, 0.256, 11.069], [10.311, 3.764, 0.289], [6.619, 10.701, 10.919], [1.624, 5.361, 5.281], [0.349, 10.463, 0.152], [2.953, 9.885, 7.0]], "Si": [[2.823, 1.538, 0.795], [2.72, 0.277, 3.26]], "Zr": [[4.428, 4.121, 0.378], [8.352, 3.38, 0.81], [2.462, 9.516, 10.76], [0.002, 8.59, 7.554], [7.296, 8.722, 3.5], [6.328, 4.921, 9.139], [9.573, 0.19, 3.419], [7.409, 7.673, 7.191], [6.235, 4.394, 5.714], [10.694, 9.093, 1.345]]}}, "structure_relaxed_by_dft": {"cubic_cell_side_angstrom": 11.11, "positions_angstrom": {"Ge": [[0.007, 4.879, 5.69], [0.838, 4.081, 0.408], [10.518, 1.11, 6.723], [5.71, 9.604, 0.77], [3.086, 5.001, 6.143], [2.242, 9.54, 5.346], [10.933, 10.811, 9.52], [1.764, 6.746, 1.773], [8.983, 3.685, 7.515], [4.002, 8.826, 2.836], [9.796, 6.349, 3.354], [10.555, 3.459, 3.045], [8.231, 0.035, 10.963], [4.486, 2.358, 7.432]], "Nb": [[1.482, 2.761, 8.628], [5.365, 2.198, 3.014], [7.95, 7.102, 11.062], [5.013, 5.818, 3.122], [4.53, 10.08, 7.719], [2.394, 6.019, 8.881]], "O": [[4.983, 5.792, 1.232], [4.452, 3.85, 2.722], [5.934, 3.276, 7.768], [5.569, 10.042, 2.495], [4.093, 0.892, 3.621], [4.164, 4.887, 9.65], [5.44, 7.706, 3.239], [1.851, 0.041, 4.709], [8.836, 10.439, 1.364], [0.882, 6.801, 8.078], [1.086, 4.438, 9.683], [3.1, 7.104, 2.821], [9.64, 7.786, 11.015], [0.903, 3.947, 2.24], [2.852, 7.506, 9.795], [8.348, 1.739, 10.781], [9.276, 1.962, 7.633], [8.143, 4.036, 6.029], [7.968, 5.449, 0.631], [4.342, 5.516, 4.928], [2.681, 9.996, 2.482], [0.466, 1.379, 9.499], [10.115, 6.228, 5.068], [4.308, 1.984, 1.071], [10.841, 3.404, 4.76], [7.428, 7.841, 5.165], [0.942, 9.395, 9.119], [10.1, 0.822, 5.096], [9.321, 4.747, 2.799], [6.375, 5.796, 7.128], [2.202, 2.87, 0.078], [10.724, 10.693, 7.582], [4.156, 9.884, 9.444], [3.491, 6.291, 7.334], [1.929, 1.313, 2.224], [6.927, 8.309, 1.031], [5.999, 9.018, 7.406], [10.744, 9.94, 3.075], [0.809, 8.605, 5.599], [10.564, 4.495, 7.309], [7.813, 10.508, 4.007], [9.181, 10.464, 9.66], [6.641, 5.28, 3.772], [6.105, 2.54, 4.657], [0.145, 6.888, 2.475], [2.096, 5.452, 0.641], [6.216, 3.769, 10.854], [4.055, 3.408, 6.066], [4.158, 8.782, 0.806], [3.275, 2.117, 8.693], [9.607, 2.143, 2.392], [8.215, 4.296, 8.946], [4.955, 0.713, 7.1], [6.935, 2.294, 2.03], [9.247, 7.958, 7.539], [8.876, 7.675, 2.684], [1.396, 8.196, 0.861], [2.152, 4.246, 7.544], [7.061, 6.887, 9.417], [3.749, 9.0, 4.637], [0.905, 2.031, 6.972], [2.752, 0.242, 10.988], [10.23, 3.812, 0.275], [6.507, 10.678, 10.767], [1.625, 5.364, 5.216], [0.292, 10.371, 0.146], [2.836, 9.729, 7.01]], "Si": [[2.763, 1.504, 0.818], [2.617, 0.302, 3.3]], "Zr": [[4.363, 4.071, 0.401], [8.291, 3.338, 0.786], [2.399, 9.416, 10.659], [0.019, 8.483, 7.436], [7.252, 8.744, 3.436], [6.261, 4.864, 9.062], [9.433, 0.265, 3.35], [7.36, 7.585, 7.1], [6.242, 4.332, 5.624], [10.585, 8.997, 1.377]]}}, "run_times": ["melt and quench on the learned potential PET-MAD-S 1.6 (with VASP's single points, to correct its pressure), 6 runs (99 to 102 atoms): 7,192 to 11,000 s each on 4 vCPUs (AMD EPYC).", "r²SCAN+rVV10 relaxation in VASP, 6 runs (99 to 102 atoms): 450 to 1,460 s each on 16 vCPUs (AMD EPYC, Intel Xeon).", "r²SCAN response to a field in VASP, 4 runs (99 to 102 atoms): 2,281 to 4,487 s each on 16 vCPUs (AMD EPYC).", "r²SCAN+rVV10 force constants in VASP, 4 runs (99 to 102 atoms): 916 to 1,372 s each on 16 vCPUs (AMD EPYC).", "r²SCAN+rVV10 elastic constants in VASP, 6 runs (99 to 102 atoms): 1,687 to 2,680 s each on 16 vCPUs (AMD EPYC, Intel Xeon).", "HSE06 levels in VASP, 4 runs (99 to 102 atoms): 272 to 465 s each on 16 vCPUs (AMD EPYC, Intel Xeon).", "r²SCAN optical spectrum in VASP, 4 runs (99 to 102 atoms): 626 to 1,073 s each on 16 vCPUs (AMD EPYC, Intel Xeon)."]}